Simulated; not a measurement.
{"formula": "NaBH4", "space_group": "P4_2/nmc", "property": "relaxed structure and ground state", "method": {"name": "LDA", "program": "dft", "in_general": "The crystal is relaxed with density functional theory in a plane-wave PAW code, using LDA, the local density approximation, with spin. DFT starts from a learned potential's guess (PET-MAD or PET-OMat) where that lies near the starting structure, and from the starting structure too where the guess goes far. A few collinear magnetic orders are tried wherever a moment survives, and the relaxation keeps the starting symmetry unless such an order lowers it. All this is at 0 K, for perfectly ordered crystals, without zero-point energy, spin–orbit coupling, a Hubbard U or long-range dispersion forces.", "caveats": ["Its PAW files were made for PBE, and in tests two programs' LDA formation energies typically differed by 0.01 eV per atom, and by 0.02 in oxides.", "At room temperature it is cubic, with its BH₄ ions oriented at random. This is the ordered tetragonal form that it takes when cold."]}, "structure": {"origin_choice": 2, "cell": {"a": 4.161, "c": 5.665}, "sites": [["Na", "2a", 0.75, 0.25, 0.75], ["B", "2b", 0.75, 0.25, 0.25], ["H", "8g", 0.25, 0.5086, 0.6262]], "relaxed_in": "LDA", "starting_structure": "a calculated one from the Materials Project", "before_relaxation": {"space_group": "P4_2/nmc", "origin_choice": 2, "cell": {"a": 4.276, "c": 5.799}, "sites": [["Na", "2a", 0.75, 0.25, 0.75], ["B", "2b", 0.75, 0.25, 0.25], ["H", "8g", 0.25, 0.5168, 0.6293]]}}, "values": {"volume_Å3_per_atom": 8.17, "density_g_per_cm3": 1.28, "formation_energy_eV_per_atom": -0.403, "band_gap_eV": 5.75, "least_direct_gap_eV": 5.81, "magnetic_order": "none"}, "notes_on_the_results": {"notes": ["Relaxed NaBH₄: space group P4_2/nmc, 12 atoms in the primitive cell, 8.17 Å³ per atom, 1.28 g/cm³", "Neighbours: Na has 12 H (4 at 2.36 and 8 at 2.45 Å). B has 4 H at 1.23 Å. H has 1 B at 1.23 Å and 3 Na (1 at 2.36 and 2 at 2.45 Å).", "Formation energy: −0.403 eV per atom, from bcc Na (space group Im-3m), α-rhombohedral B (space group R-3m) and H₂ molecules.", "Magnetism: no moments survive from a start with parallel spins.", "Band gap (LDA): 5.75 eV, indirect, from Γ to a point near k = (0, 0, 0.2). At their nearest, the two edges' k-points lie 0.22 Å⁻¹ apart. The least direct gap is 5.81 eV, at a point near k = (0, 0, 0.14). Here k is in the reciprocal axes of the conventional cell."]}, "run_times": {"this_calculation": ["LDA single point, 2 runs (12 atoms): 4 s (96 k-points, spin-polarised) and 4 s (392 k-points) on 4 vCPUs (AMD EPYC).", "LDA relaxation (12 atoms, 96 k-points, 8 steps): 5 s on 4 vCPUs (AMD EPYC).", "LDA single point with band energies, 2 runs (12 atoms, 96 k-points): 4 s (bands at 79 k-points) and 4 s (bands at 20 k-points) on 4 vCPUs (AMD EPYC).", "Together these used 84 vCPU-seconds."]}}